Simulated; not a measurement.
{"formula": "Sc3ZrAl8", "space_group": "R3m", "property": "plasma frequency and Fermi velocity", "method": {"name": "r²SCAN", "program": "The DFT code and BoltzTraP2 26.3.1", "known_error": "In our tests on 28 metals, its plasma frequencies missed the measured ones by 13% in the median and were mostly too high, most of all in the magnets Fe and FeSn, at 1.7 and 2.6 times the measured."}, "notes": ["BoltzTraP2 interpolated the bands from 728 irreducible k-points. The sums over the Fermi surface are at 300 K, without spin–orbit coupling. The plasma frequency is Drude's, unscreened. All electrons are taken to have one mean free path λ, which isn't calculated. Correlations that make electrons heavier are left out."], "values": {"plasma_frequency_eV": 2.98, "rms_fermi_velocity_1e5_m_per_s": 4.0, "resistivity_times_mean_free_path_1e-16_ohm_m2": 23.2, "lowest_plasma_frequency_eV": 2.43, "highest_plasma_frequency_eV": 3.23, "resistivity_times_mean_free_path_along_best_axis_1e-16_ohm_m2": 20.1, "resistivity_times_mean_free_path_along_worst_axis_1e-16_ohm_m2": 33.5}, "structure": {"cell": {"a": 5.33, "c": 26.115}, "sites": [["Sc", "3a", 0, 0, 0], ["Sc", "3a", 0, 0, 0.1249], ["Sc", "3a", 0, 0, 0.5002], ["Zr", "3a", 0, 0, 0.6251], ["Al", "3a", 0, 0, 0.3127], ["Al", "3a", 0, 0, 0.8124], ["Al", "9b", 0.1669, 0.8331, 0.3953], ["Al", "9b", 0.1665, 0.8335, 0.8965]], "relaxed_in": "r²SCAN", "starting_structure": "a calculated one from the Alexandria database"}, "ground_state": {"method": "r²SCAN", "program": "dft", "energy_above_hull_meV_per_atom": 0, "magnetic_order": "none"}, "notes_on_the_results": {"notes": ["The plasma frequency is 3.23 eV in the ab plane and 2.43 along c, with a root mean square of 2.98. On their own k-mesh, these sums have 0.38 states per eV and atom at the Fermi level.", "The resistivity times λ is 20.1 × 10⁻¹⁶ Ω m² in the ab plane and 33.5 along c, with a harmonic mean of 23.2."]}, "run_times": {"this_property": ["r²SCAN single point with band energies (12 atoms, 242 k-points, bands at 48 k-points): 22 s on 4 vCPUs (AMD EPYC).", "r²SCAN single point with band energies, 6 runs (12 atoms, 242 k-points): from 11 s (bands at 132 k-points) to 40 s (bands at 728 k-points) on 16 vCPUs (AMD EPYC), summing to 2.4 min.", "BoltzTraP2, band interpolation and Boltzmann transport, 4 runs (12 atoms, 7 bands): from 3 s (48 irreducible k-points) to 6 s (728 irreducible k-points) on 4 vCPUs (AMD EPYC), summing to 16 s.", "Together these used 41 vCPU-minutes."]}}